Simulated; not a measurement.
{"formula": "Rb2NaTiCl6", "space_group": "Immm", "property": "refractive index and optical absorption", "method": {"name": "r²SCAN+U+rVV10 by independent particles, moved to HSE06's gap, without excitons, local fields, phonons or spin–orbit coupling", "program": "dft", "known_error": "We have no test on magnets, and in our tests on 54 other crystals with direct gaps over 1.2 eV, it missed the refractive index measured below the gap by 3% on average."}, "notes": ["In a magnet one shift for all transitions is crude, and those within an ion's own shell, which colour many such crystals, are missing.", "The onsets share the error of HSE06's gap. In our tests on 44 magnetic insulators of 3d metals, HSE06 missed the measured gap, mostly an edge of absorption, by 0.7 eV on average, and was usually too wide.", "Coordinates of k are in the reciprocal axes of the conventional cell.", "The remaining notes are on the crystal's structure and ground state.", "In our tests on five chlorides and bromides, the gap in r²SCAN with a U was up to 1.5 eV too narrow.", "r²SCAN+U+rVV10 can choose the wrong magnetic order, or give one to a crystal that really has none.", "A U can give moments to a compound with one d electron that really has none, as it does the metal SrVO₃, and VO₂, whose ions really pair.", "With a U, an order of the d orbitals can distort a crystal far more than it really does."], "caution": "The crystal's structure or ground state is in some doubt; see the notes after the results.", "structure": {"cell": {"a": 7.154, "b": 7.223, "c": 10.224}, "sites": [["Rb", "4i", 0, 0, 0.2508], ["Na", "2b", 0, 0.5, 0.5], ["Ti", "2d", 0.5, 0, 0.5], ["Cl", "4j", 0.5, 0, 0.2611], ["Cl", "8n", 0.2371, 0.2618, 0]], "relaxed_in": "r²SCAN+U+rVV10 (U = 1.4 eV on Ti)", "starting_structure": "a calculated one from the Alexandria database"}, "values": {"refractive_index_at_long_wavelengths": 1.71, "electronic_permittivity": 2.93, "refractive_index_at_589_nm": 1.74, "refractive_index_at_589_nm_by_polarisation": {"along a": 1.75, "along b": 1.74, "along c": 1.73}, "abbe_number": null, "onset_of_direct_absorption_at_1_per_μm_eV": 2.89, "onset_above_band_gap_eV": 0.32, "onset_of_direct_absorption_at_10_per_μm_eV": 4.84, "direct_absorption_at_589_nm_per_μm": 0, "efficiency_of_an_ideal_solar_cell_0.5_μm_thick_by_direct_absorption_percent": 1.5}, "ground_state": {"method": "r²SCAN+U+rVV10", "program": "dft", "energy_above_hull_meV_per_atom": 0, "magnetic_order": "ferromagnetic", "kind_of_order_is_decided_in_this_method": false}, "notes_on_the_results": {"notes": ["Every transition is moved up by 1.00 eV, which makes the least direct gap 2.56 eV, as in HSE06. That is also its band gap.", "The transition across r²SCAN+U+rVV10's least direct gap, at the zone-boundary point k = (0, 0, 1), is forbidden or nearly so: its Kane energy 2|p|²/m is under 0.01 eV. The first transition at that point whose mean Kane energy is 1 eV or more lies 2.32 eV higher.", "Direct absorption that is under 1 per μm, but can still matter in a thick piece, begins at the least direct gap of 2.56 eV.", "The polarisations' onsets lie close together: their spread, from where one reaches 1 per μm to where all do, is 0.05 eV.", "Up to 10 eV, the mean ε₂, smoothed by 0.1 eV, has 6 peaks, of which the lowest in energy and the most prominent are 0.13 at 2.9 eV, 1.7 at 5.6 eV, 2.2 at 6.9 eV and 2.4 at 8.3 eV.", "The mean index rises by 0.0282 from 656 to 486 nm, for an Abbe number of 26.4, which doesn't count, since the crystal absorbs at or near those wavelengths.", "Sunlight (AM1.5G) offers 5.5 mA/cm² above the band gap of 2.56 eV, of which a film 500 nm thick on a mirror, with no reflection at its front, absorbs 0.8. With only the radiative loss of a perfect absorber with that gap, a film's efficiency would be 1.5%.", "The remaining notes are on the crystal's structure and ground state.", "The crystal's structure is within 0.1 Å of space group Fm-3m.", "The crystal's relaxation began in space group Fm-3m with 10 atoms in the primitive cell, and didn't keep that symmetry.", "The magnetic order is undecided, since the lowest states are too close to rank with confidence. The spins lie 7.2 Å or more apart and hardly couple, so they would be paramagnetic at all but the lowest temperatures.", "The gap depends on the order: in r²SCAN+U+rVV10 and on the same k-points, another state, with opposed spins and no net moment, has a gap that is 0.20 eV wider."]}, "run_times": {"this_property": ["HSE06 single point with band energies (10 atoms, 3×3×3 k-mesh, bands at 5 k-points, spin-polarised): 28 s on 16 vCPUs (Intel Xeon).", "r²SCAN+U+rVV10 single point with independent-particle optics (10 atoms, 144 k-points, 72-point k-mesh for the optics, 94 bands, k·p interpolation between the k-points, spin-polarised): 49 s on 16 vCPUs (Intel Xeon).", "r²SCAN+U+rVV10 single point with independent-particle optics (10 atoms, 144 k-points, 1 k-point for the optics, 24 empty bands, spin-polarised): 26 s on 16 vCPUs (Intel Xeon).", "Together these used 27 vCPU-minutes."]}}